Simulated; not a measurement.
{"formula": "Sr3SeF3", "space_group": "R-3", "property": "pair of antisites", "of": {"defect": "F and Se on each other's sites", "ends_as": "another defect, in which an exchanged atom lies far from the site that it was given", "charge": 0}, "method": {"name": "r²SCAN supercell, relaxed in a fixed cell", "program": "dft", "known_error": "It wasn't checked against measurement; in our tests larger cells changed it by up to 0.52 eV, and may change it by more where the two atoms aren't neighbours or leave their sites."}, "notes": ["Two nearby atoms of unlike elements, from among F and Se, were exchanged in a supercell of 70 atoms that repeats every 11.0 Å, and all atoms were relaxed in the fixed cell.", "Only the neutral defect was calculated, though in a crystal with a gap a charged one may cost less."], "caution": "Some of these results are doubtful; see the notes after them.", "values": {"energy_to_exchange_two_nearby_atoms_eV": 1.37}, "structure": {"cell": {"a": 7.284, "c": 21.085}, "sites": [["Sr", "18f", 0.0004, 0.3274, 0.0881], ["Se", "6c", 0, 0, 0.3333], ["F", "18f", 0.002, 0.3322, 0.2057]], "relaxed_in": "r²SCAN", "starting_structure": "a calculated one from the Alexandria database"}, "ground_state": {"method": "r²SCAN", "program": "dft", "energy_above_hull_meV_per_atom": 78, "magnetic_order": "none"}, "notes_on_the_results": {"notes": ["The pair is F–Se (3.61 Å), whose exchange takes 1.37 eV.", "The exchanged Se ends 2.1 Å from the site that it was given, so the energy is that of what the swap turns into, and not of a plain pair of antisites. The distances that shorten by 0.4 Å or more, to under 3.6 Å, are 3 F–Sr from 3.07 to 2.44 Å, 1 Se–Sr from 4.83 to 3.12 Å, 1 F–Sr from 4.84 to 2.51 Å, 1 Se–Sr from 4.94 to 3.16 Å, 1 Se–Sr from 4.84 to 3.58 Å, 1 F–Sr from 4.83 to 3.13 Å and 15 more, which may include new bonds. In all, 1 Sr, 3 F and 1 Se move by 0.7 to 2.5 Å.", "The crystal's gap in r²SCAN is 0.94 eV, and the swap leaves no level deep in it, and no free electrons or holes. Its empty levels lie down to about 0.1 eV under the conduction band.", "One Sr lies 7.7 Å away, about as far as the supercell reaches, yet its bond to one F, which is 6.5 Å from the defect, goes from 2.55 to 2.41 Å. So the distortion may be that of the defect and its copies together, and a lone one's may differ. A learned potential (PET-OMat) gave DFT its first guess, and found no other low minimum by pushing the atoms around this pair, leaving aside any in which it goes back. The relaxation kept any symmetry that the pair has, which may be all that stops its atoms from going back.", "The remaining notes are on the crystal's structure and ground state.", "At its size, the gap in r²SCAN is typically 20 to 40% too narrow, by our tests, and can be under half the real one."]}, "run_times": {"this_property": ["The learned potential PET-OMat, relaxations of a supercell with an antisite pair (70 atoms, 1 defect position): 52 s on 16 vCPUs (AMD EPYC).", "r²SCAN relaxation in a fixed cell, 3 runs (70 atoms, 8 k-points): from 3.2 min (13 steps) to 5.3 min (spin-polarised, 5 steps) on 16 vCPUs, summing to 12 min.", "r²SCAN single point, 4 runs: from 27 s (14 atoms, 180 k-points) to 35 min (70 atoms, 36 k-points, spin-polarised) on 16 vCPUs, summing to 49 min.", "r²SCAN single point (14 atoms, 40 k-points): 20 s on 4 vCPUs (Intel Xeon).", "Together these used 17 vCPU-hours.", "Its runs, timed or not, include those on the perfect crystal."]}}